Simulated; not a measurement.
{"formula": "Sc2PtAu", "space_group": "Fm-3m", "property": "plasma frequency and Fermi velocity", "method": {"name": "r²SCAN", "program": "The DFT code and BoltzTraP2 26.3.1", "known_error": "In our tests on 28 metals, its plasma frequencies missed the measured ones by 13% in the median and were mostly too high, most of all in the magnets Fe and FeSn, at 1.7 and 2.6 times the measured."}, "notes": ["BoltzTraP2 interpolated the bands from 256 irreducible k-points. The sums over the Fermi surface are at 300 K, without spin–orbit coupling. The plasma frequency is Drude's, unscreened. All electrons are taken to have one mean free path λ, which isn't calculated. Correlations that make electrons heavier are left out."], "caution": "The crystal's structure or ground state is in some doubt; see the notes after the results.", "values": {"plasma_frequency_eV": 6.22, "rms_fermi_velocity_1e5_m_per_s": 6.76, "resistivity_times_mean_free_path_1e-16_ohm_m2": 8.83}, "structure": {"cell": {"a": 6.666}, "sites": [["Sc", "8c", 0.25, 0.25, 0.25], ["Pt", "4a", 0, 0, 0], ["Au", "4b", 0.5, 0.5, 0.5]], "relaxed_in": "r²SCAN", "starting_structure": "a calculated one from the Alexandria database"}, "ground_state": {"method": "r²SCAN", "program": "dft", "energy_above_hull_meV_per_atom": 18, "magnetic_order": "none"}, "notes_on_the_results": {"notes": ["On their own k-mesh, these sums have 0.60 states per eV and atom at the Fermi level.", "The remaining notes are on the crystal's structure and ground state.", "Another structure of this formula, one built by analogy with a form of Er₂PtAu, in space group Pmc2_1, lies 10 meV per atom below the crystal."]}, "run_times": {"this_property": ["r²SCAN single point with band energies, 5 runs (4 atoms, 9×9×9 k-mesh): from 7 s (bands at 45 k-points) to 16 s (bands at 320 k-points) on 4 vCPUs (Intel Xeon), summing to 65 s.", "BoltzTraP2, band interpolation and Boltzmann transport, 3 runs (4 atoms, 4 bands): from 8 s (45 irreducible k-points) to 9 s (256 irreducible k-points) on 4 vCPUs (AMD EPYC), summing to 26 s.", "Together these used 6.1 vCPU-minutes."]}}